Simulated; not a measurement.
{"formula": "SrMgPdSn2", "space_group": "I-4m2", "property": "plasma frequency and Fermi velocity", "method": {"name": "r²SCAN", "program": "The DFT code and BoltzTraP2 26.3.1", "known_error": "In our tests on 28 metals, its plasma frequencies missed the measured ones by 13% in the median and were mostly too high, most of all in the magnets Fe and FeSn, at 1.7 and 2.6 times the measured."}, "notes": ["BoltzTraP2 interpolated the bands from 387 irreducible k-points. The sums over the Fermi surface are at 300 K, without spin–orbit coupling. The plasma frequency is Drude's, unscreened. All electrons are taken to have one mean free path λ, which isn't calculated. Correlations that make electrons heavier are left out."], "values": {"plasma_frequency_eV": 4.35, "rms_fermi_velocity_1e5_m_per_s": 6.77, "resistivity_times_mean_free_path_1e-16_ohm_m2": 18.9, "lowest_plasma_frequency_eV": 4.23, "highest_plasma_frequency_eV": 4.41, "resistivity_times_mean_free_path_along_best_axis_1e-16_ohm_m2": 17.9, "resistivity_times_mean_free_path_along_worst_axis_1e-16_ohm_m2": 19.4}, "structure": {"cell": {"a": 4.549, "c": 12.096}, "sites": [["Sr", "2a", 0, 0, 0], ["Mg", "2c", 0, 0.5, 0.25], ["Pd", "2d", 0, 0.5, 0.75], ["Sn", "4e", 0, 0, 0.382]], "relaxed_in": "r²SCAN", "starting_structure": "a calculated one from the Alexandria database"}, "ground_state": {"method": "r²SCAN", "program": "dft", "energy_above_hull_meV_per_atom": 58, "magnetic_order": "none"}, "notes_on_the_results": {"notes": ["The plasma frequency is 4.41 eV in the ab plane and 4.23 along c, with a root mean square of 4.35. On their own k-mesh, these sums have 0.40 states per eV and atom at the Fermi level.", "The resistivity times λ is 19.4 × 10⁻¹⁶ Ω m² in the ab plane and 17.9 along c, with a harmonic mean of 18.9."]}, "run_times": {"this_property": ["r²SCAN single point with band energies, 4 runs (5 atoms, 400 k-points): from 15 s (bands at 65 k-points) to 52 s (bands at 320 k-points) on 4 vCPUs (Intel Xeon), summing to 1.9 min.", "r²SCAN single point with band energies (5 atoms, 400 k-points, bands at 387 k-points): 16 s on 16 vCPUs (Intel Xeon).", "BoltzTraP2, band interpolation and Boltzmann transport, 3 runs (5 atoms, 3 bands): from 6 s (65 irreducible k-points) to 7 s (387 irreducible k-points) on 4 vCPUs (Intel Xeon), summing to 20 s.", "Together these used 13 vCPU-minutes."]}}